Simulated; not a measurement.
{"formula": "Cr3Rh", "space_group": "Pm-3n", "property": "magnetic moments under pressure", "method": {"name": "r²SCAN, from cells of slightly less and more volume with the shape and atoms relaxed, at 0 K", "program": "dft", "known_error": "In our tests of r²SCAN on three strongly magnetic metals, the net moment's fall with pressure was within 12% of the measured one in two of them, but three times too small in YFe₂, and in 29 crystals whose d ln m/d ln V was 1 or more, another meta-GGA found no magnetic order in half, and typically differed by a factor of two in the rest."}, "notes": ["r²SCAN can give V, Cr or Mn moments that are too large, or that the real metal lacks, and may then make it far too soft. In one test, on ten metals in which a third or more of the atoms were of those elements and had at least 1 μB, three bulk moduli were 24 to 43% below the measured ones, and the rest within 18%.", "The remaining notes are on the crystal's structure and ground state.", "r²SCAN puts the magnetic metals Cr, Fe and Co too low in energy beside many of their compounds, so one that has been made can seem unstable, most of all where that element is among its competing phases.", "r²SCAN can give a metal moments that are too large, or that the real one lacks, and can choose the wrong order."], "caution": "The crystal's structure or ground state is in some doubt; see the notes after the results.", "values": {"log_moment_slope_with_log_volume": 2.15, "hydrostatic_bulk_modulus_GPa": 117}, "structure": {"cell": {"a": 4.747}, "sites": [["Cr", "6c", 0.25, 0, 0.5], ["Rh", "2a", 0, 0, 0]], "relaxed_in": "r²SCAN", "starting_structure": "a calculated one from the Materials Project"}, "ground_state": {"method": "r²SCAN", "program": "dft", "energy_above_hull_meV_per_atom": 142, "magnetic_order": "antiferromagnetic"}, "notes_on_the_results": {"notes": ["With 2% less and more volume (steps of 0.02 in ln V), and the shape and atoms relaxed, in the same magnetic order, the pressure changes by +2.44 and −2.24 GPa, which is a bulk modulus of 117 GPa.", "The integral of the spin density's size, which is 2.08 μB per atom, changes by −4.47% when squeezed and by +4.12% when stretched, so d ln m/d ln V is 2.15.", "The remaining notes are on the crystal's structure and ground state.", "In its magnetic order, a distortion strains the crystal by up to 1.1%, which is averaged out in the structure that is given."]}, "run_times": {"this_property": ["r²SCAN relaxation in a fixed cell, 5 runs (8 atoms, 864 k-points, spin-polarised): from 27 s (1 step) to 1.7 min (2 steps) on 16 vCPUs (AMD EPYC), summing to 4.0 min."]}}